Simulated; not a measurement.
{"formula": "Li3CeSb2", "space_group": "P-3m1", "property": "orbital make-up of the electronic states", "method": {"name": "r²SCAN, with Löwdin's projections of the states", "program": "our DFT code", "known_error": "In our tests on 61 crystals, our DFT code and VASP agreed within 0.05 eV on a centre and 1 point on a share nine times in ten, but another choice of orbitals often changes a share by 10 to 60% of itself, and typically moves a centre by 0.1 eV, or by 0.3 for an early metal's d and 0.7 for a metal's p."}, "notes": ["Our DFT code projects the states on free atoms' orbitals, made orthogonal by Löwdin's method, and our own script averages over energy, so counts and shares are approximate.", "A shell's centre is the mean energy of the middle 80% of its filled states, over all its element's atoms, and its marks are the means around their 10% and 90% points. Its count includes its share of the bonds, so a formally empty shell has one too.", "Energies are from the valence-band top, and states are counted down to −12 eV, or −17 for Ce 5d, Sb 5s and Sb 5p. A shell may have gaps between its marks, so its centre is a mean and needn't be a level. Weight in a distant band can pull a mark far out, and the centre too.", "The shares of the highest filled and the lowest empty state are means over any states that are degenerate with them. Those within 0.3 eV can differ, since a flatter band nearby can outweigh that state.", "The rest of the states lies in shells that aren't named, such as most elements' outer s, or in no orbital, as between the atoms. Most metals' empty p shells aren't projected on, so their neighbours' counts and shares take in part of that weight.", "The d shell of Ce is wide enough to take in part of the neighbours' states, so its weight in the filled states can be too high.", "These states are calculated without spin–orbit coupling, which would split Ce 4f and Sb 5p.", "The remaining notes are on the crystal's structure and ground state.", "r²SCAN leaves the 4f electron of trivalent Ce at the Fermi level, which can make an insulator a metal. A partly filled 4f shell has several states in r²SCAN, and a calculation can end in one that is up to 0.1 eV per atom above the lowest.", "In our tests on intermetallic compounds and pnictides of trivalent Ce, HSE06 narrowed the gap in over a third, and widened it in most others. So the gap in r²SCAN can be too wide as well as too narrow.", "r²SCAN can choose the wrong magnetic order, or give one to a crystal that really has none."], "values": {"filled_shells": {"Ce 5d": {"electrons_per_atom": 1.9, "centre_eV": null, "lower_mark_eV": null, "upper_mark_eV": -1.0}, "Ce 4f": {"electrons_per_atom": 1.2, "centre_eV": -0.09, "lower_mark_eV": -1.0, "upper_mark_eV": 0.0}, "Sb 5s": {"electrons_per_atom": 1.6, "centre_eV": -8.74, "lower_mark_eV": -9.1, "upper_mark_eV": -7.8}, "Sb 5p": {"electrons_per_atom": 4.3, "centre_eV": -1.89, "lower_mark_eV": -3.1, "upper_mark_eV": -0.8}}, "shares_within_0.3_eV_of_the_valence_band_top_percent": {"Ce 4f": 92, "Sb 5p": 7, "Ce 5d": 1, "the rest": 1}, "shares_within_0.3_eV_of_the_conduction_band_bottom_percent": {"Ce 5d": 62, "Ce 4f": 19, "Sb 5p": 7, "the rest": 12}, "shares_of_the_highest_filled_state_percent": {"Ce 4f": 99}, "shares_of_the_lowest_empty_state_percent": {"Ce 5d": 83, "Sb 5p": 4, "the rest": 13}}, "structure": {"cell": {"a": 4.619, "c": 7.419}, "sites": [["Li", "1a", 0, 0, 0], ["Li", "2d", "1/3", "2/3", 0.1426], ["Ce", "1b", 0, 0, 0.5], ["Sb", "2d", "1/3", "2/3", 0.7562]], "relaxed_in": "r²SCAN", "starting_structure": "a calculated one from the Materials Project"}, "ground_state": {"method": "r²SCAN", "program": "our DFT code", "energy_above_hull_meV_per_atom": 0, "magnetic_order": "antiferromagnetic"}, "notes_on_the_results": {"notes": ["Part of Ce 5d lies far down, among the s bands, which pull its lower mark down to −7.1 eV, and can pull its centre too, which comes out at −2.23 eV, so neither is given as a value."]}, "run_times": {"this_property": ["Our DFT code, r²SCAN single point with density of states (12 atoms, 112 k-points, 672-point k-mesh for the density of states, spin-polarised): 48 s on 16 vCPUs (AMD EPYC)."]}}